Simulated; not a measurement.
{"formula": "In2CrSe4", "space_group": "Imma", "property": "relaxed structure and formation energy", "method": {"name": "r²SCAN+rVV10", "program": "dft"}, "notes": ["A learned potential took the relaxation's first steps, and DFT finished it. No distortion of lower symmetry was looked for, except any that an order of spins or orbitals brings, so the crystal may be unstable against one.", "The hull is built from a list of measured and predicted phases of these elements, in the same method. Most of those were relaxed by a learned potential and then loosely by DFT, which in a few left the potential's cell as it was.", "In our tests the cohesive energies of 22 transition metals missed by 0.4 eV per atom on average, and a compound carries its elements' errors in proportion.", "The states at the Fermi level are averaged over about 0.1 eV.", "A label such as In1 counts that element's sites, in the structure's order.", "The formation energy is relative to fcc In, antiferromagnetic bcc Cr and trigonal Se.", "Our list of phases has no other structure of this formula, so none was compared.", "Without a U, r²SCAN+rVV10 can turn an insulating sulfide or selenide with moments into a metal, as r²SCAN did GaV₄S₈ in our tests, though most such metals had no gap in HSE06 either.", "r²SCAN+rVV10 can give a metal moments that are too large, or that the real one lacks, and can choose the wrong order."], "structure": {"cell": {"a": 7.904, "b": 8.06, "c": 10.971}, "sites": [["In", "4a", 0, 0, 0], ["In", "4e", 0, 0.25, 0.6344], ["Cr", "4c", 0.25, 0.25, 0.25], ["Se", "8h", 0, 0.0362, 0.2476], ["Se", "8i", 0.2362, 0.25, 0.0141]], "relaxed_in": "r²SCAN+rVV10", "before_relaxation": {"source": "a calculated one from the Alexandria database", "space_group": "Imma", "cell": {"a": 7.963, "b": 8.184, "c": 11.134}, "sites": [["In", "4a", 0, 0, 0], ["In", "4e", 0, 0.25, 0.634], ["Cr", "4c", 0.25, 0.25, 0.25], ["Se", "8h", 0, 0.0438, 0.2476], ["Se", "8i", 0.2359, 0.25, 0.0191]]}}, "values": {"formation_energy_eV_per_atom": -0.689, "energy_above_hull_meV_per_atom": 37, "cohesive_energy_eV_per_atom": 3.52, "band_gap_eV": 0.0, "states_at_fermi_level_per_eV_per_atom": 0.24, "unenhanced_sommerfeld_coefficient_mJ_per_K2_per_mol_of_atoms": 0.55, "density_g_per_cm3": 5.68, "volume_Å3_per_atom": 24.96, "magnetic_order": "ferromagnetic", "kind_of_order_is_decided_in_this_method": true, "net_moment_μB_per_formula_unit": 3.73, "dimensions_of_bonding": 3, "is_polar": false, "nearest_neighbours_Å": {"Cr–Se": 2.59, "In–Se": 2.65}, "neighbours": {"In1": "6 Se (2 at 2.73 and 4 at 2.75 Å) [InSe₆ octahedron, angles 82 to 98°]", "In2": "4 Se at 2.65 Å [InSe₄ tetrahedron, angles 104 to 121°]", "Cr": "6 Se (2 at 2.59 and 4 at 2.62 Å) [CrSe₆ octahedron, angles 82 to 98°]", "Se1": "2 Cr at 2.62 Å and 2 In at 2.65 and 2.73 Å", "Se2": "1 Cr at 2.59 Å and 3 In (1 at 2.65 and 2 at 2.75 Å)"}, "shortest_distances_of_other_pairs_Å": {"In–Cr": 3.94, "Cr–Cr": 3.95}, "lowest_mixture_of_other_formulas": [{"formula": "Cr2Se3", "space_group": "R-3", "share_of_atoms": 0.357, "formation_energy_eV_per_atom": -0.834, "structure_is_from": "the Materials Project"}, {"formula": "In2Se3", "space_group": "I4_1/amd", "share_of_atoms": 0.357, "formation_energy_eV_per_atom": -0.674, "structure_is_by_analogy": true}, {"formula": "InSe", "space_group": "R3m", "share_of_atoms": 0.286, "formation_energy_eV_per_atom": -0.654, "structure_is_from": "the Materials Project"}], "energy_above_that_mixture_meV_per_atom": 37}, "notes_on_the_results": {"notes": ["Through its 6 Se, In1 shares edges with 2 In and 4 Cr, and corners with 6 In (In–Se–In 113 to 120°). Through its 4 Se, In2 shares corners with 6 In (In–Se–In 113 to 120°) and 6 Cr. Through its 6 Se, Cr shares edges with 4 In and 2 Cr, and corners with 6 In.", "Its electrons could fill whole bands, but these overlap the next by at least 1.29 eV."], "on_the_method": {"known_error": "On compounds with a large volume per atom in our tests, it missed measured formation enthalpies by 0.06 eV per atom and volumes by 1.7% on average. Its competing phases and elements may have used any of our builds. Put on one zero, their energies agreed within 0.13 meV per atom in nine of ten, but about one magnetic run in fifty ended in another state."}}, "run_times": {"relaxation_and_ground_state": ["The learned potential PET-OMat, first guess at the structure, which DFT may not use (14 atoms): 15 s on 4 vCPUs (Intel Xeon).", "r²SCAN+rVV10 single point (14 atoms, 3×3×3 k-mesh, spin-polarised): 18 s on 4 vCPUs (Intel Xeon).", "r²SCAN+rVV10 single point, 14 runs (spin-polarised): from 9 s (28 atoms, 64 k-points, light settings) to 77 s (56 atoms, 48 k-points, light settings) on 16 vCPUs, summing to 6.0 min.", "r²SCAN+rVV10 relaxation, 3 runs (spin-polarised): from 14 s (14 atoms, 5×5×5 k-mesh, 6 steps) to 80 s (28 atoms, 64 k-points, 6 steps) on 16 vCPUs, summing to 2.4 min.", "r²SCAN+rVV10 single point with band energies (14 atoms, 288 k-points, bands at 102 k-points, spin-polarised): 61 s on 16 vCPUs (Intel Xeon).", "Together these used 2.6 vCPU-hours."]}}